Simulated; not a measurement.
{"formula": "Sr8CuZn2", "space_group": "P-1", "property": "orbital make-up of the electronic states", "method": {"name": "r²SCAN, with Löwdin's projections of the states", "program": "our DFT code", "known_error": "In our tests on 61 crystals, our DFT code and VASP agreed within 0.05 eV on a centre and 1 point on a share nine times in ten, but another choice of orbitals often changes a share by 10 to 60% of itself, and typically moves a centre by 0.1 eV, or by 0.3 for an early metal's d and 0.7 for a metal's p."}, "notes": ["Our DFT code projects the states on free atoms' orbitals, made orthogonal by Löwdin's method, and our own script averages over energy, so counts and shares are approximate.", "A shell's centre is the mean energy of the middle 80% of its filled states, over all its element's atoms, and its marks are the means around their 10% and 90% points. Its count includes its share of the bonds, so a formally empty shell has one too.", "In our tests against measurement (in arXiv:1505.05245 and arXiv:2007.11150), r²SCAN put the d states of Zn and Cd 1.6 to 3.2 eV too high.", "Energies are from the Fermi level, and states are counted down to −12 eV, or −17 for Zn 3d. A shell may have gaps between its marks, so its centre is a mean and needn't be a level. Weight in a distant band can pull a mark far out, and the centre too.", "The remaining notes are on the crystal's structure and ground state.", "r²SCAN can give a metal moments that are too large, or that the real one lacks, and can choose the wrong order."], "caution": "The crystal's structure or ground state is in some doubt; see the notes after the results.", "values": {"filled_shells": {"Cu 3d": {"electrons_per_atom": 9.9, "centre_eV": -3.08, "lower_mark_eV": -3.1, "upper_mark_eV": -3.0}, "Zn 3d": {"electrons_per_atom": 10.0, "centre_eV": -7.33, "lower_mark_eV": -7.4, "upper_mark_eV": -7.3}}, "shares_at_the_fermi_level_percent": null}, "structure": {"cell": {"a": 7.564, "b": 8.547, "c": 16.217, "alpha": 100.46, "beta": 96.64, "gamma": 105.55}, "sites": [["Sr", "2i", 0.2231, 0.393, 0.4526], ["Sr", "2i", 0.225, 0.8854, 0.9563], ["Sr", "2i", 0.2351, 0.8766, 0.4287], ["Sr", "2i", 0.2438, 0.3689, 0.9268], ["Sr", "2i", 0.2486, 0.0687, 0.2183], ["Sr", "2i", 0.2494, 0.5513, 0.184], ["Sr", "2i", 0.2589, 0.5641, 0.717], ["Sr", "2i", 0.2645, 0.0484, 0.6887], ["Cu", "2i", 0.0042, 0.248, 0.7489], ["Zn", "2i", 0.445, 0.277, 0.0911], ["Zn", "2i", 0.4481, 0.7752, 0.5887]], "relaxed_in": "r²SCAN", "starting_structure": "a calculated one from the Alexandria database"}, "ground_state": {"method": "r²SCAN", "program": "our DFT code", "energy_above_hull_meV_per_atom": 72, "magnetic_order": "ferrimagnetic", "kind_of_order_is_decided_in_this_method": false}, "notes_on_the_results": {"notes": ["A run for this analysis departs from the ground state's: a moment differs by 0.27 μB. So one of the two isn't converged, or they are in different states. For that reason its figures, which follow, don't count as the crystal's values. States at the Fermi level, per eV and per atom of each element: Sr 4d 0.767, Cu 3d 0.019 and Zn 3d 0.003. So the states there are 69% Sr 4d and 30% in other orbitals. The d shell of Sr is wide enough to take in part of its neighbours' states, so its share can be too high. All the states, of both spins, per eV and atom: 0.805 at the Fermi level. Below it they average 0.923 over 0.3 eV and 0.625 over 1.5 eV, and above it 1.224 and 1.207. Within 1.5 eV of the Fermi level, and averaged over about 0.1 eV, that density is highest (1.46) at +0.70 eV. It is lowest (0.44) at −1.30 eV.", "The remaining notes are on the crystal's structure and ground state.", "The crystal's relaxation began in space group C2/m with 11 atoms in the primitive cell, and didn't keep that symmetry.", "The magnetic order is undecided, since a rougher run with opposed spins, which are slight within the atomic spheres, ended near or below parallel spins and wasn't followed up."]}, "run_times": {"this_property": ["Our DFT code, r²SCAN single point with density of states, 2 runs (22 atoms, 75 k-points, 360-point k-mesh for the density of states, spin-polarised): 27 to 59 min each on 32 vCPUs.", "Our DFT code, r²SCAN single point with density of states (22 atoms, 224 k-points, 360-point k-mesh for the density of states, spin-polarised): 3.3 h on 16 vCPUs (AMD EPYC).", "Our DFT code, r²SCAN single point with density of states, with its SCF unconverged, 3 runs (22 atoms, 224 k-points, 360-point k-mesh for the density of states, spin-polarised): 1.8 to 3.8 h each on 16 vCPUs (AMD EPYC), summing to 8.0 h.", "Our DFT code, r²SCAN single point with density of states, out of memory, 2 runs (22 atoms, 224 k-points, 360-point k-mesh for the density of states, spin-polarised): 3 s each on 32 vCPUs.", "Together these used 226 vCPU-hours.", "Of these, the runs added for the analysis of the shells (methods run: r²SCAN) used 14 vCPU-hours.", "Of these, the runs added for the analysis of the Fermi level (methods run: r²SCAN) used 212 vCPU-hours.", "A calculation may also rest on runs that weren't added for it."]}}